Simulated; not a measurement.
{"material": "amorphous Zn₀.₉Ti₀.₁O₁.₁ on monolayer MoS₂", "family": "amorphous insulators on monolayer channels", "design": {"channel": "MoS2", "host": "Zn", "guest": "Ti", "share": 0.1, "nitrogen": 0}, "what": "one periodic stack of amorphous Zn₀.₉Ti₀.₁O₁.₁ and monolayer MoS₂, with two interfaces", "formula": "Mo12Ti7Zn63H8O81S24", "method": "A stack is periodic, with one perfect trigonal prismatic sheet of 12 formula units between the two faces of a film of the insulator. The film was melted and quenched alone by the learned potential PET-MAD, with every mass set to 25 u, and four hydrogens on each face, which extra anions balance (two H₂O in an oxide). Restraints kept it within 21 Å, the anions apart, and each hydrogen on an anion near its face. That potential, with D3's dispersion, laid the sheet on the film and set the stack's height. Then r²SCAN+rVV10 relaxed its atoms for up to about eight steps at Γ, and r²SCAN at one other k-point lined up the sheet and the film's middle by the potentials at their atoms. The insulator's edges are medians over 6 cells of the glass alone, which PET-MAD quenched and r²SCAN relaxed. They are from PBE0 with 1/ε∞ of exact exchange, in one snapshot of PET-MAD's zero-point and 300 K vibrations. The sheet is cut from the 2H crystal, as r²SCAN+rVV10 relaxes that. Its edges are the free sheet's in HSE06, each moved as spin–orbit coupling moves r²SCAN's. The code is our DFT code, but for the crystal, the spin–orbit shifts and the glass's ε∞, which are VASP's.", "check_against_measurements": {"summary": "This method failed its check, against 20 barriers for holes by photoemission on MoS₂ and WS₂ of one or more layers. A change of insulator was 1.31 eV off (root mean square), where 0.5 was allowed and predicting no change gives 1.28. The values were 1.0 eV off, and the worst, one each of TiO₂ and ZnO, 2.5 eV. Three changes of channel on silica were 0.95 eV off, against 0.57. Six conduction edges by internal photoemission were from 0.4 eV too low to 1.4 eV too high. These figures are from before hydrogen was tethered to the anions in the melt. The channel's gap, which the barrier for electrons subtracts, is unchecked, as are the density, the permittivity and the bonds.", "properties": {}}, "caveats": ["The barriers rest on the dipoles of the film's faces, which the potential and the assumed amount of hydrogen set, and the standard errors leave that out. The potential feels no long-range field, and nothing keeps a film unpolarised. So a stack's barriers are for the film's middle, between faces whose own can differ by 2 eV. An insulator that is grown on a sheet may meet it quite differently, and its screening of the sheet's gap isn't included.", "A stack has a gap if r²SCAN gives it over 0.3 eV at its one k-point. The others are averaged in, and the mean is unsound if they are the majority.", "By our own rule, a cell is partly crystallised if its cations' strongest Bragg peak is over half a perfect crystal's. Glassy ones have 0.15 to 0.4 of it, and some lie between.", "The hybrid's gaps of these glasses can miss those of real films by about 2 eV either way. Silica's is 9.9 eV against a measured 8.9 (Afanas'ev and Stesmans, 2000).", "The quick quench leaves defects in some films, such as molecules of water, or silicon with under four anions."], "against_photoemission": "This very pair wasn't compared. In the check's ZnO on multilayer MoS₂, the barrier for holes is 2.50 eV below one group's measured value. This design may miss by another amount.", "this_stack": {"electron_barrier_ev": 0.371, "hole_barrier_ev": 0.924, "r2scan_gap_at_one_k_point_ev": 1.784}, "mean_of_all_stacks": {"electron_barrier_ev": 0.715, "hole_barrier_ev": 0.578, "percent_with_a_gap": 100.0}, "partly_crystallised": false, "strongest_bragg_peak_of_the_cations": 0.242, "closest_pair_across_without_hydrogen": {"atoms": "S–O", "angstrom": 2.78}, "hydrogens_on_no_anion": 0, "oxygens_with_two_or_more_hydrogens": 1, "quench_ps": 16.2, "structure_from_learned_potential": {"lattice_angstrom": [[11.0, 0.0, 0.0], [-5.5, 9.526, 0.0], [0.0, 0.0, 26.785]], "sites_fractional": [["Mo", 0.1999, 0.6882, 0.0452], ["S", 0.8686, 0.3561, 0.9859], ["S", 0.8655, 0.3554, 0.1024], ["Mo", 0.3675, 0.0251, 0.0435], ["S", 0.034, 0.6888, 0.9866], ["S", 0.032, 0.6886, 0.1024], ["Mo", 0.199, 0.1886, 0.0439], ["S", 0.8656, 0.8551, 0.986], ["S", 0.8672, 0.856, 0.1023], ["Mo", 0.3662, 0.5214, 0.0457], ["S", 0.0328, 0.1895, 0.9863], ["S", 0.0331, 0.1877, 0.1026], ["Mo", 0.5355, 0.8566, 0.0448], ["S", 0.1997, 0.5194, 0.9882], ["S", 0.1989, 0.5217, 0.1037], ["Mo", 0.5341, 0.3559, 0.044], ["S", 0.1994, 0.0227, 0.9855], ["S", 0.1998, 0.0231, 0.1015], ["Mo", 0.7, 0.6884, 0.0446], ["S", 0.3664, 0.3568, 0.9865], ["S", 0.3659, 0.3531, 0.1025], ["Mo", 0.8669, 0.0225, 0.0441], ["S", 0.5321, 0.6879, 0.9873], ["S", 0.5343, 0.6898, 0.1034], ["Mo", 0.7019, 0.1896, 0.0435], ["S", 0.3686, 0.8567, 0.9873], ["S", 0.3687, 0.8605, 0.1016], ["Mo", 0.8667, 0.5213, 0.044], ["S", 0.5349, 0.1903, 0.9854], ["S", 0.5365, 0.1903, 0.1013], ["Mo", 0.0332, 0.8558, 0.044], ["S", 0.7003, 0.5227, 0.986], ["S", 0.7013, 0.522, 0.1021], ["Mo", 0.0325, 0.3544, 0.0452], ["S", 0.7003, 0.0215, 0.986], ["S", 0.702, 0.0243, 0.1023], ["O", 0.3296, 0.1237, 0.4816], ["O", 0.2119, 0.7646, 0.7022], ["Zn", 0.1815, 0.3399, 0.7674], ["O", 0.4991, 0.683, 0.8696], ["O", 0.5123, 0.3671, 0.2972], ["Zn", 0.8052, 0.8071, 0.7364], ["O", 0.4362, 0.5843, 0.3988], ["Zn", 0.2592, 0.7831, 0.5238], ["Zn", 0.5859, 0.8874, 0.5692], ["O", 0.7787, 0.932, 0.688], ["O", 0.5874, 0.4283, 0.6188], ["Zn", 0.9339, 0.114, 0.7005], ["Zn", 0.7304, 0.3791, 0.5938], ["O", 0.829, 0.4502, 0.3447], ["Zn", 0.6373, 0.2046, 0.7072], ["O", 0.2871, 0.0349, 0.2982], ["Zn", 0.1308, 0.8882, 0.712], ["Zn", 0.4676, 0.0626, 0.6245], ["Zn", 0.7647, 0.1107, 0.3624], ["O", 0.3125, 0.3567, 0.5756], ["Ti", 0.7963, 0.3218, 0.8032], ["Zn", 0.8779, 0.6479, 0.3539], ["O", 0.3948, 0.1372, 0.1985], ["O", 0.1619, 0.7982, 0.5866], ["Zn", 0.5802, 0.8933, 0.691], ["O", 0.8145, 0.7357, 0.5869], ["Ti", 0.2196, 0.7891, 0.4166], ["O", 0.6222, 0.1155, 0.4666], ["O", 0.0282, 0.8961, 0.6529], ["Ti", 0.4028, 0.2949, 0.6173], ["Zn", 0.6254, 0.3361, 0.3476], ["O", 0.0777, 0.0873, 0.8542], ["Zn", 0.4741, 0.5334, 0.7174], ["O", 0.2044, 0.5494, 0.6175], ["Zn", 0.1062, 0.957, 0.4861], ["O", 0.8846, 0.3521, 0.5597], ["O", 0.6745, 0.8682, 0.502], ["Zn", 0.9677, 0.7108, 0.6158], ["Zn", 0.8783, 0.0185, 0.5145], ["O", 0.5591, 0.4928, 0.2046], ["Zn", 0.6107, 0.6177, 0.4271], ["Zn", 0.5178, 0.7531, 0.3555], ["Zn", 0.669, 0.4192, 0.4641], ["Ti", 0.4796, 0.1205, 0.5124], ["O", 0.6111, 0.1436, 0.3305], ["Zn", 0.4022, 0.7923, 0.8665], ["O", 0.1363, 0.8043, 0.473], ["O", 0.7089, 0.5916, 0.8111], ["O", 0.7643, 0.7083, 0.3854], ["Zn", 0.5722, 0.9163, 0.4535], ["O", 0.2345, 0.3535, 0.4616], ["O", 0.8004, 0.0144, 0.5838], ["O", 0.9528, 0.966, 0.3351], ["O", 0.5496, 0.323, 0.7218], ["Zn", 0.6609, 0.7218, 0.8354], ["Ti", 0.7957, 0.2658, 0.4923], ["Zn", 0.1582, 0.7253, 0.2237], ["Zn", 0.0547, 0.2093, 0.4328], ["O", 0.6123, 0.2636, 0.8149], ["Zn", 0.8723, 0.9152, 0.6233], ["O", 0.5989, 0.7401, 0.2877], ["Zn", 0.8652, 0.5045, 0.2704], ["O", 0.8176, 0.3621, 0.7355], ["Zn", 0.908, 0.6639, 0.8126], ["O", 0.5361, 0.6858, 0.5837], ["Zn", 0.1185, 0.9654, 0.8113], ["O", 0.9809, 0.0059, 0.4518], ["Zn", 0.2743, 0.7514, 0.6321], ["O", 0.148, 0.1763, 0.2621], ["O", 0.228, 0.6677, 0.8994], ["Zn", 0.1872, 0.3928, 0.6562], ["Zn", 0.6039, 0.565, 0.2736], ["O", 0.2769, 0.6652, 0.8027], ["Zn", 0.0737, 0.4835, 0.5593], ["O", 0.5722, 0.0271, 0.7388], ["Zn", 0.6525, 0.9911, 0.8008], ["Zn", 0.2132, 0.0567, 0.2309], ["O", 0.4758, 0.8926, 0.6314], ["Zn", 0.2387, 0.2364, 0.5158], ["O", 0.8319, 0.1811, 0.8149], ["Zn", 0.428, 0.9879, 0.1969], ["O", 0.0971, 0.8598, 0.2106], ["Zn", 0.3626, 0.3846, 0.4031], ["Zn", 0.9327, 0.0769, 0.8102], ["Zn", 0.9563, 0.4221, 0.3882], ["Zn", 0.1186, 0.9488, 0.337], ["O", 0.0697, 0.8003, 0.8536], ["Zn", 0.8102, 0.8309, 0.2899], ["Zn", 0.5386, 0.3123, 0.224], ["Zn", 0.8296, 0.189, 0.6076], ["Zn", 0.3394, 0.2055, 0.7213], ["O", 0.3458, 0.7925, 0.2077], ["Zn", 0.4136, 0.982, 0.3282], ["Zn", 0.3148, 0.2363, 0.3046], ["Zn", 0.36, 0.1503, 0.4097], ["O", 0.2789, 0.0454, 0.766], ["Zn", 0.2781, 0.5634, 0.4466], ["O", 0.0606, 0.1492, 0.7525], ["O", 0.9632, 0.2451, 0.3766], ["Zn", 0.6849, 0.7092, 0.5306], ["O", 0.7245, 0.3292, 0.2385], ["O", 0.6734, 0.6306, 0.699], ["O", 0.1478, 0.5819, 0.3963], ["O", 0.8791, 0.523, 0.6468], ["O", 0.5967, 0.0105, 0.2323], ["O", 0.063, 0.576, 0.2673], ["O", 0.4459, 0.9495, 0.5361], ["O", 0.237, 0.2052, 0.373], ["Ti", 0.7028, 0.1677, 0.2675], ["O", 0.0965, 0.0527, 0.5462], ["O", 0.8876, 0.9627, 0.227], ["O", 0.323, 0.1125, 0.6559], ["O", 0.9805, 0.2702, 0.6572], ["Zn", 0.8466, 0.9036, 0.4001], ["O", 0.5306, 0.3399, 0.409], ["O", 0.8121, 0.653, 0.2812], ["O", 0.9148, 0.2003, 0.4862], ["O", 0.9772, 0.8183, 0.7617], ["O", 0.7602, 0.8935, 0.7979], ["O", 0.9231, 0.4946, 0.8288], ["O", 0.3922, 0.4252, 0.7804], ["Ti", 0.2731, 0.661, 0.7361], ["O", 0.6269, 0.5533, 0.4894], ["Zn", 0.3499, 0.5531, 0.5662], ["O", 0.3784, 0.7897, 0.321], ["O", 0.234, 0.5901, 0.5182], ["O", 0.1614, 0.3983, 0.8389], ["O", 0.6454, 0.298, 0.5259], ["Zn", 0.173, 0.6542, 0.3253], ["Zn", 0.0236, 0.1689, 0.3154], ["Zn", 0.6406, 0.6325, 0.627], ["Zn", 0.7191, 0.4801, 0.6913], ["Zn", 0.1096, 0.5573, 0.8464], ["O", 0.6697, 0.2039, 0.6352], ["Zn", 0.3685, 0.5288, 0.8348], ["Zn", 0.9672, 0.433, 0.6854], ["O", 0.8438, 0.4073, 0.4496], ["O", 0.6726, 0.9239, 0.3892], ["O", 0.0837, 0.7655, 0.3608], ["O", 0.3724, 0.7817, 0.4438], ["Zn", 0.4483, 0.0614, 0.7942], ["Zn", 0.4803, 0.8003, 0.2546], ["O", 0.5029, 0.9712, 0.8419], ["O", 0.4447, 0.6964, 0.7145], ["O", 0.336, 0.3611, 0.6773], ["Zn", 0.569, 0.406, 0.7909], ["O", 0.8503, 0.1571, 0.2867], ["O", 0.3319, 0.9704, 0.3948], ["O", 0.4125, 0.162, 0.573], ["Zn", 0.1756, 0.9916, 0.6001], ["O", 0.1482, 0.4713, 0.7244], ["H", 0.9974, 0.8206, 0.2148], ["H", 0.9791, 0.0461, 0.2365], ["H", 0.4749, 0.4829, 0.1899], ["H", 0.8257, 0.0005, 0.2218], ["H", 0.1311, 0.3185, 0.861], ["H", 0.1879, 0.7089, 0.9206], ["H", 0.0574, 0.8051, 0.8889], ["H", 0.0511, 0.0508, 0.8876]]}, "structure_after_r2scan": {"lattice_angstrom": [[11.0, 0.0, 0.0], [-5.5, 9.526, 0.0], [0.0, 0.0, 26.785]], "sites_fractional": [["Mo", 0.2585, 0.7211, 0.0429], ["S", 0.9259, 0.3895, 0.9838], ["S", 0.9242, 0.3861, 0.1008], ["Mo", 0.4246, 0.0549, 0.0413], ["S", 0.09, 0.7214, 0.9863], ["S", 0.0914, 0.7207, 0.1016], ["Mo", 0.2574, 0.2205, 0.0415], ["S", 0.9243, 0.8867, 0.9841], ["S", 0.9245, 0.8885, 0.101], ["Mo", 0.425, 0.5545, 0.0426], ["S", 0.0908, 0.2216, 0.9835], ["S", 0.0915, 0.2208, 0.1003], ["Mo", 0.5921, 0.8881, 0.0419], ["S", 0.2594, 0.5553, 0.9845], ["S", 0.2584, 0.5544, 0.1012], ["Mo", 0.5913, 0.3876, 0.0423], ["S", 0.2561, 0.0528, 0.9833], ["S", 0.2581, 0.0549, 0.0999], ["Mo", 0.7579, 0.7206, 0.043], ["S", 0.4253, 0.3886, 0.9837], ["S", 0.4228, 0.3853, 0.1], ["Mo", 0.9244, 0.0545, 0.042], ["S", 0.5924, 0.7206, 0.9844], ["S", 0.5914, 0.7219, 0.1011], ["Mo", 0.7583, 0.2211, 0.0417], ["S", 0.4238, 0.8861, 0.9836], ["S", 0.4268, 0.8907, 0.0998], ["Mo", 0.9238, 0.5536, 0.0432], ["S", 0.5918, 0.2219, 0.9834], ["S", 0.5916, 0.2203, 0.1001], ["Mo", 0.0908, 0.8881, 0.043], ["S", 0.7585, 0.5546, 0.9844], ["S", 0.7571, 0.5534, 0.1013], ["Mo", 0.092, 0.3884, 0.0424], ["S", 0.7581, 0.0543, 0.9833], ["S", 0.7584, 0.0548, 0.1003], ["O", 0.3196, 0.1204, 0.4812], ["O", 0.1898, 0.7459, 0.7047], ["Zn", 0.1615, 0.3206, 0.7689], ["O", 0.4722, 0.6637, 0.8741], ["O", 0.5126, 0.3693, 0.2954], ["Zn", 0.7821, 0.7896, 0.7393], ["O", 0.4288, 0.5824, 0.3984], ["Zn", 0.2458, 0.7771, 0.5256], ["Zn", 0.5699, 0.8769, 0.5697], ["O", 0.7564, 0.9145, 0.6902], ["O", 0.5726, 0.4193, 0.6204], ["Zn", 0.9088, 0.0983, 0.7025], ["Zn", 0.7137, 0.3688, 0.5944], ["O", 0.8262, 0.4521, 0.3437], ["Zn", 0.6185, 0.1884, 0.7076], ["O", 0.2856, 0.0352, 0.2966], ["Zn", 0.107, 0.8678, 0.7148], ["Zn", 0.4498, 0.0477, 0.623], ["Zn", 0.7609, 0.1084, 0.3614], ["O", 0.2991, 0.3493, 0.576], ["Ti", 0.7734, 0.3063, 0.8051], ["Zn", 0.8751, 0.6503, 0.3536], ["O", 0.3999, 0.1458, 0.1967], ["O", 0.1444, 0.7861, 0.5886], ["Zn", 0.5582, 0.8766, 0.6925], ["O", 0.7979, 0.7243, 0.5888], ["Ti", 0.2128, 0.7878, 0.4169], ["O", 0.6111, 0.1073, 0.4684], ["O", 0.0092, 0.8826, 0.6557], ["Ti", 0.388, 0.285, 0.6173], ["Zn", 0.6227, 0.3381, 0.3473], ["O", 0.0544, 0.0751, 0.8564], ["Zn", 0.4527, 0.5153, 0.7182], ["O", 0.1866, 0.5345, 0.6186], ["Zn", 0.0968, 0.953, 0.4866], ["O", 0.869, 0.3433, 0.5609], ["O", 0.662, 0.859, 0.5022], ["Zn", 0.9499, 0.6978, 0.6179], ["Zn", 0.8638, 0.0104, 0.5153], ["O", 0.5676, 0.5004, 0.2025], ["Zn", 0.6038, 0.6186, 0.4272], ["Zn", 0.5125, 0.7504, 0.3543], ["Zn", 0.6588, 0.4137, 0.4636], ["Ti", 0.468, 0.1145, 0.5128], ["O", 0.6102, 0.145, 0.3294], ["Zn", 0.3739, 0.7715, 0.8684], ["O", 0.1295, 0.8024, 0.4736], ["O", 0.6852, 0.5774, 0.8136], ["O", 0.7606, 0.7071, 0.3867], ["Zn", 0.5639, 0.9106, 0.4528], ["O", 0.2267, 0.3508, 0.4618], ["O", 0.7843, 0.0023, 0.585], ["O", 0.9495, 0.9659, 0.3349], ["O", 0.5297, 0.3069, 0.7227], ["Zn", 0.6339, 0.7056, 0.8382], ["Ti", 0.7838, 0.2599, 0.4927], ["Zn", 0.1574, 0.7362, 0.2223], ["Zn", 0.0433, 0.2081, 0.4352], ["O", 0.5891, 0.2478, 0.8162], ["Zn", 0.8526, 0.9017, 0.6257], ["O", 0.5958, 0.741, 0.2866], ["Zn", 0.8662, 0.5095, 0.2697], ["O", 0.7967, 0.3439, 0.7374], ["Zn", 0.8846, 0.6476, 0.8176], ["O", 0.5216, 0.6762, 0.5841], ["Zn", 0.0931, 0.9516, 0.8126], ["O", 0.9716, 0.0037, 0.453], ["Zn", 0.2542, 0.7367, 0.6343], ["O", 0.1482, 0.1794, 0.2622], ["O", 0.1883, 0.6685, 0.898], ["Zn", 0.1667, 0.3754, 0.6566], ["Zn", 0.6035, 0.5676, 0.2728], ["O", 0.2546, 0.6381, 0.8046], ["Zn", 0.0587, 0.474, 0.5599], ["O", 0.5509, 0.0116, 0.7403], ["Zn", 0.6274, 0.9741, 0.8029], ["Zn", 0.2161, 0.0646, 0.2295], ["O", 0.456, 0.8772, 0.6328], ["Zn", 0.2288, 0.2307, 0.516], ["O", 0.8055, 0.1639, 0.8178], ["Zn", 0.4314, 0.9956, 0.1977], ["O", 0.098, 0.8705, 0.2062], ["Zn", 0.3551, 0.3823, 0.4035], ["Zn", 0.9069, 0.0618, 0.8128], ["Zn", 0.9501, 0.4218, 0.3882], ["Zn", 0.1166, 0.9503, 0.3354], ["O", 0.0383, 0.7918, 0.8621], ["Zn", 0.8073, 0.8335, 0.2893], ["Zn", 0.5451, 0.3191, 0.223], ["Zn", 0.8126, 0.1779, 0.6077], ["Zn", 0.3204, 0.186, 0.7204], ["O", 0.3452, 0.7996, 0.206], ["Zn", 0.4116, 0.9831, 0.3282], ["Zn", 0.3165, 0.2388, 0.3041], ["Zn", 0.3516, 0.1463, 0.4092], ["O", 0.2546, 0.0283, 0.7669], ["Zn", 0.2708, 0.5616, 0.447], ["O", 0.0342, 0.131, 0.7551], ["O", 0.9576, 0.244, 0.3775], ["Zn", 0.6718, 0.6999, 0.5316], ["O", 0.7286, 0.3333, 0.2376], ["O", 0.6523, 0.6151, 0.7007], ["O", 0.142, 0.5822, 0.3956], ["O", 0.8615, 0.5097, 0.6492], ["O", 0.6001, 0.0139, 0.2312], ["O", 0.0641, 0.5854, 0.2657], ["O", 0.4335, 0.944, 0.5384], ["O", 0.2325, 0.2041, 0.3713], ["Ti", 0.7048, 0.1713, 0.2672], ["O", 0.0874, 0.0462, 0.5476], ["O", 0.8804, 0.9634, 0.2258], ["O", 0.3065, 0.0991, 0.6545], ["O", 0.9602, 0.2541, 0.6587], ["Zn", 0.8422, 0.9031, 0.3997], ["O", 0.5222, 0.3364, 0.4078], ["O", 0.8111, 0.6563, 0.2808], ["O", 0.9044, 0.1951, 0.4886], ["O", 0.9547, 0.7997, 0.7653], ["O", 0.7356, 0.8769, 0.8006], ["O", 0.9024, 0.4795, 0.8309], ["O", 0.3711, 0.4094, 0.7817], ["Ti", 0.2511, 0.6409, 0.7378], ["O", 0.6166, 0.5473, 0.4889], ["Zn", 0.3343, 0.5451, 0.5672], ["O", 0.3762, 0.7907, 0.3196], ["O", 0.2194, 0.5835, 0.5192], ["O", 0.1416, 0.3754, 0.8421], ["O", 0.6339, 0.2931, 0.5255], ["Zn", 0.1703, 0.6571, 0.3247], ["Zn", 0.0246, 0.1702, 0.3168], ["Zn", 0.623, 0.6222, 0.6286], ["Zn", 0.6977, 0.4644, 0.6918], ["Zn", 0.0855, 0.5232, 0.8492], ["O", 0.6511, 0.1912, 0.6355], ["Zn", 0.3481, 0.515, 0.8347], ["Zn", 0.9468, 0.4164, 0.6873], ["O", 0.8321, 0.3994, 0.449], ["O", 0.6669, 0.9222, 0.3887], ["O", 0.081, 0.7684, 0.3607], ["O", 0.3634, 0.7776, 0.4451], ["Zn", 0.4264, 0.0458, 0.7943], ["Zn", 0.4786, 0.8045, 0.2537], ["O", 0.4739, 0.9504, 0.8426], ["O", 0.4234, 0.679, 0.7164], ["O", 0.3156, 0.3438, 0.678], ["Zn", 0.5482, 0.3911, 0.7917], ["O", 0.8505, 0.1579, 0.2869], ["O", 0.3301, 0.9685, 0.3949], ["O", 0.4039, 0.1589, 0.5729], ["Zn", 0.1555, 0.9792, 0.6025], ["O", 0.1278, 0.452, 0.7254], ["H", 0.998, 0.8327, 0.2097], ["H", 0.9709, 0.0476, 0.235], ["H", 0.4808, 0.4882, 0.1892], ["H", 0.8165, 0.9994, 0.2213], ["H", 0.1139, 0.2934, 0.863], ["H", 0.1454, 0.7269, 0.8925], ["H", 0.0059, 0.8097, 0.8932], ["H", 0.0287, 0.0397, 0.89]]}, "definitions": "The barrier for holes is the channel's valence edge less the insulator's, and that for electrons is the insulator's conduction edge less the channel's. By our own rule, the glass's valence edge passes over one filled level for every 20 anions, which in oxides usually puts it 0.2 to 0.7 eV under the highest, and with nitrogen can put it further. Its conduction edge passes over up to as many empty levels that are spread over fewer than ten atoms.", "run_times": ["r²SCAN and HSE06 on the channel in our DFT code, 2 runs (3 to 12 atoms): 8 to 30 s each on 16 vCPUs (AMD EPYC, Intel Xeon).", "melt, quench and vibrations of the glass with PET-MAD, 6 runs (134 atoms): 3,195 to 3,720 s each on 4 vCPUs (AMD EPYC).", "r²SCAN relaxation of the glass in our DFT code, 6 runs (134 atoms): 201 to 1,244 s each on 16 vCPUs (AMD EPYC).", "levels of the glass in our DFT code, once with HSE06 and twice with dielectric-dependent PBE0, 6 runs (134 atoms): 561 to 861 s each on 16 vCPUs (AMD EPYC).", "melt and quench of the film with PET-MAD, 16 runs (159 atoms): 2,853 to 3,255 s each on 4 vCPUs (AMD EPYC).", "relaxation of the sheet on the film with PET-MAD and D3, 16 runs (195 atoms): 641 to 997 s each on 4 vCPUs (AMD EPYC).", "r²SCAN+rVV10 relaxation of the stack in our DFT code, 16 runs (195 atoms): 71 to 270 s each on 16 vCPUs (AMD EPYC, Intel Xeon)."]}